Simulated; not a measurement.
{"formula": "NaLi2TlCl6", "space_group": "R3", "property": "relaxed structure and formation energy", "method": {"name": "r²SCAN", "program": "dft", "known_error": "On oxides and halides in our tests, it missed measured formation enthalpies by 0.07 eV per atom and volumes by 1% on average. Its competing phases and elements may have used any of our builds. Put on one zero, their energies agreed within 0.13 meV per atom in nine of ten, but about one magnetic run in fifty ended in another state."}, "notes": ["A learned potential took the relaxation's first steps, and DFT finished it. No distortion of lower symmetry was looked for, except any that an order of spins or orbitals brings, so the crystal may be unstable against one.", "The values with spin–orbit coupling rest on a further run, with no atom moved. All the others leave it out.", "The hull is built from a list of measured and predicted phases of these elements, in the same method. Most of those were relaxed by a learned potential and then loosely by DFT, which in a few left the potential's cell as it was.", "Without spin–orbit coupling, which lowers free atoms of Tl, Pb, Bi and Po, the cohesive energy is too high.", "A label such as Li1 counts that element's sites, in the structure's order.", "The formation energy is relative to bcc Na, bcc Li, hcp Tl and Cl₂ molecules.", "Our list of phases has no other structure of this formula, so none was compared.", "The gap of a halide in r²SCAN is typically 25 to 35% too narrow, by our tests."], "values": {"formation_energy_eV_per_atom": -1.591, "energy_above_hull_meV_per_atom": 10, "cohesive_energy_eV_per_atom": 3.0, "band_gap_eV": 2.77, "gap_is_direct": false, "least_direct_gap_eV": 2.81, "density_g_per_cm3": 3.33, "volume_Å3_per_atom": 22.62, "magnetic_order": "none", "formation_energy_with_spin_orbit_eV_per_atom": -1.582, "band_gap_with_spin_orbit_eV": 2.76, "least_direct_gap_with_spin_orbit_eV": 2.79, "dimensions_of_bonding": 3, "is_polar": true, "nearest_neighbours_Å": {"Li–Cl": 2.48, "Tl–Cl": 2.59, "Na–Cl": 2.71}, "neighbours": {"Na": "6 Cl (3 at 2.71 and 3 at 2.85 Å) [NaCl₆ octahedron, angles 80 to 103°]", "Li1": "6 Cl (3 at 2.48 and 3 at 2.71 Å) [LiCl₆ octahedron, angles 85 to 97°]", "Li2": "6 Cl (3 at 2.55 and 3 at 2.69 Å) [LiCl₆ octahedron, angles 81 to 97°]", "Tl": "6 Cl (3 at 2.59 and 3 at 2.64 Å) [TlCl₆ octahedron, angles 83 to 98°]", "Cl1": "2 Li at 2.55 and 2.71 Å, 1 Tl at 2.59 Å and 1 Na at 2.85 Å", "Cl2": "2 Li at 2.48 and 2.69 Å, 1 Tl at 2.64 Å and 1 Na at 2.71 Å"}, "shortest_distances_of_other_pairs_Å": {"Li–Tl": 3.49, "Na–Li": 3.63}, "lowest_mixture_of_other_formulas": [{"formula": "LiCl", "space_group": "Fm-3m", "share_of_atoms": 0.4, "formation_energy_eV_per_atom": -2.071, "structure_is_from": "the Materials Project"}, {"formula": "Na3TlCl6", "space_group": "P-31c", "share_of_atoms": 0.333, "formation_energy_eV_per_atom": -1.617, "structure_is_by_analogy": true}, {"formula": "TlCl3", "space_group": "C2/m", "share_of_atoms": 0.267, "formation_energy_eV_per_atom": -0.877, "structure_is_from": "the Materials Project"}], "energy_above_that_mixture_meV_per_atom": 10}, "structure": {"cell": {"a": 6.58, "c": 18.094}, "sites": [["Na", "3a", 0, 0, 0], ["Li", "3a", 0, 0, 0.2006], ["Li", "3a", 0, 0, 0.7025], ["Tl", "3a", 0, 0, 0.5094], ["Cl", "9b", 0.0156, 0.3437, 0.773], ["Cl", "9b", 0.0456, 0.7002, 0.2703]], "relaxed_in": "r²SCAN", "before_relaxation": {"source": "a calculated one from the Alexandria database", "space_group": "R3", "cell": {"a": 6.649, "c": 18.322}, "sites": [["Na", "3a", 0, 0, 0], ["Li", "3a", 0, 0, 0.2015], ["Li", "3a", 0, 0, 0.7038], ["Tl", "3a", 0, 0, 0.5106], ["Cl", "9b", 0.0171, 0.3445, 0.7754], ["Cl", "9b", 0.0498, 0.7041, 0.2726]]}}, "notes_on_the_results": {"notes": ["Through its 6 Cl, Na shares a face with 1 Li, edges with 3 Li, and corners with 3 Li and 6 Tl. Through its 6 Cl, Li1 shares a face with 1 Na, edges with 3 Tl, and corners with 3 Na and 6 Li (Li–Cl–Li 133 to 141°). Through its 6 Cl, Li2 shares a face with 1 Tl, edges with 3 Na, and corners with 6 Li (Li–Cl–Li 133 to 141°) and 3 Tl. Through its 6 Cl, Tl shares a face with 1 Li, edges with 3 Li, and corners with 6 Na and 3 Li.", "No moments survive from a start with parallel spins.", "The band gap is indirect, from a point near k = (0.14, 0.14, 0) to Γ. At their nearest, the two edges' k-points lie 0.27 Å⁻¹ apart. The least direct gap lies at Γ. Here k is in the reciprocal axes of the conventional cell."]}, "run_times": {"relaxation_and_ground_state": ["The learned potential PET-MAD, first guess at the structure, which DFT may not use (10 atoms): 14 s on 4 vCPUs (AMD EPYC).", "r²SCAN single point, 3 runs (10 atoms): from 7 s (3×3×3 k-mesh) to 17 s (200 k-points) on 4 vCPUs (Intel Xeon), summing to 41 s.", "r²SCAN relaxation (10 atoms, 50 k-points, 5 steps): 20 s on 4 vCPUs (Intel Xeon).", "r²SCAN single point with band energies, 2 runs (10 atoms, 50 k-points): 10 s (bands at 25 k-points) and 24 s (bands at 64 k-points) on 4 vCPUs (Intel Xeon).", "r²SCAN+SOC single point with band energies (10 atoms, 3×3×3 k-mesh, bands at 11 k-points): 10 s on 16 vCPUs (Intel Xeon).", "Together these used 9.9 vCPU-minutes."]}}